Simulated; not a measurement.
{"formula": "Ti2Ta2VB6", "space_group": "Cmmm", "property": "Bader charges", "method": {"name": "r²SCAN, with Bader's analysis of the density", "program": "our DFT code", "known_error": "In our tests on over 100 crystals, our DFT code's and VASP's mean charges of an element differed by 0.01 e in the median, and by about 0.3 e at most, in perchlorates, where our DFT code's match a calculation with all the electrons."}, "notes": ["Sites are numbered by element in the order of the structure's list, and are given only where an element's atoms differ by 0.05 e or more.", "A Bader charge is not an oxidation state: in a salt it's usually smaller, and in an alloy it also counts how the atoms share the space.", "Our own script averages the atoms' charges, and gives any maximum of the density on a bond between two like atoms of a non-metal or metalloid to those atoms.", "Electrons between the atoms, as in an electride, count as an atom's unless the density has a maximum there.", "The values leave out spin–orbit coupling."], "structure": {"cell": {"a": 3.061, "b": 22.33, "c": 3.221}, "sites": [["Ti", "4i", 0, 0.3887, 0], ["Ta", "4j", 0, 0.1921, 0.5], ["V", "2a", 0, 0, 0], ["B", "4i", 0, 0.2725, 0], ["B", "4j", 0, 0.0791, 0.5], ["B", "4j", 0, 0.4616, 0.5]], "relaxed_in": "r²SCAN", "starting_structure": "a calculated one from the Open Quantum Materials Database"}, "values": {"mean_charges_e": {"Ti": 1.38, "Ta": 0.98, "V": 1.29, "B": -1.0}, "charges_of_unlike_sites_e": {"B1": -1.15, "B2": -1.08, "B3": -0.77}, "mean_basin_volumes_Å3": {"Ti": 8.9, "Ta": 13.7, "V": 8.8, "B": 9.3}}, "ground_state": {"method": "r²SCAN", "program": "our DFT code", "energy_above_hull_meV_per_atom": 83, "magnetic_order": "none"}, "run_times": {"this_property": ["Our DFT code, r²SCAN single point with Bader charges (11 atoms, 960 k-points): 20 s on 16 vCPUs (Intel Xeon)."]}}